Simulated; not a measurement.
{"formula": "Ag2In2GeS6", "space_group": "Cc", "property": "dielectric response", "method": {"name": "r²SCAN perturbation theory, at 0 K", "program": "dft", "known_error": "In our tests against measurements, in r²SCAN, electronic permittivities over 5, in transition metals' compounds, were typically 16% too high (12 crystals), and static ones under 20 in those compounds were 13% off (10, mostly measured at room temperature)."}, "notes": ["In our tests on crystals that have gaps under 1.5 eV and no Pb or Bi, the electronic permittivity was up to 40% off.", "The indices and the reflectance, at normal incidence, hold well below the gap and above the vibrations, and the polarisability is by Clausius and Mossotti's relation. A single permittivity is a mean over directions, and the single index and the reflectance follow from the mean electronic permittivity. The principal indices are listed lowest first, and the birefringence is their spread.", "Tensors have x along a and y in the plane of a and b, and a Born tensor is that of the atom at its site's listed position, with a row for each direction of the field. An element's sites are numbered in the structure's order.", "The listed frequencies are harmonic, at Γ and transverse, with each degenerate set given once. Stability away from Γ wasn't calculated.", "The static permittivity is for a cell that keeps its shape, so it leaves out any part from a piezoelectric strain.", "The remaining notes are on the crystal's structure and ground state.", "r²SCAN puts Cu's and Ag's filled d levels too high, so such a compound's gap is typically 0.6 to 1.1 eV too narrow, and can close."], "caution": "Some of these results are doubtful; see the notes after them.", "structure": {"cell": {"a": 12.338, "b": 7.255, "c": 12.313, "beta": 109.51}, "sites": [["Ag", "4a", 0, 0.0888, 0], ["Ag", "4a", 0.1991, 0.2845, 0.6499], ["In", "4a", 0.0192, 0.4062, 0.3017], ["In", "4a", 0.3398, 0.0652, 0.9984], ["Ge", "4a", 0.2724, 0.235, 0.2431], ["S", "4a", 0.0085, 0.2613, 0.4812], ["S", "4a", 0.1985, 0.0065, 0.8007], ["S", "4a", 0.2005, 0.2579, 0.0542], ["S", "4a", 0.2207, 0.4841, 0.3175], ["S", "4a", 0.3929, 0.2243, 0.6142], ["S", "4a", 0.4608, 0.2405, 0.2961]], "relaxed_in": "r²SCAN", "starting_structure": "a calculated one from the Materials Project"}, "values": {"static_permittivity": 10.2, "electronic_permittivity": 6.0, "ionic_permittivity": 4.16, "refractive_index": 2.45, "principal_refractive_indices": [2.406, 2.461, 2.483], "birefringence": 0.078, "reflectance_below_the_gap": 0.177, "electronic_polarisability_Å3_per_formula_unit": 38.8, "static_permittivity_tensor": [[10.7, 0, -0.6], [0, 9.15, 0], [-0.6, 0, 10.7]], "electronic_permittivity_tensor": [[6.09, 0, -0.05], [0, 5.79, 0], [-0.05, 0, 6.13]], "born_charges_e": [{"site": "Ag1", "mean": 1.18, "tensor": [[1.17, -0.04, 0.03], [-0.12, 1.28, -0.02], [0.02, 0.03, 1.09]]}, {"site": "Ag2", "mean": 1.15, "tensor": [[1.16, -0.15, 0.07], [-0.17, 1.17, -0.01], [0.07, -0.14, 1.13]]}, {"site": "In1", "mean": 2.85, "tensor": [[3.09, -0.28, -0.1], [-0.29, 2.35, -0.27], [-0.24, -0.01, 3.12]]}, {"site": "In2", "mean": 2.86, "tensor": [[2.93, -0.06, -0.31], [0.21, 2.46, -0.09], [-0.3, -0.14, 3.19]]}, {"site": "Ge", "mean": 2.8, "tensor": [[2.73, -0.65, -0.3], [-0.34, 2.76, 0.09], [0.09, -0.58, 2.91]]}, {"site": "S1", "mean": -1.76, "tensor": [[-1.99, 0.32, 0.4], [0.29, -1.42, 0.27], [0.38, 0.19, -1.86]]}, {"site": "S2", "mean": -1.83, "tensor": [[-1.35, 0.02, 0.05], [0.09, -2.01, -0.45], [-0.07, -0.58, -2.14]]}, {"site": "S3", "mean": -1.8, "tensor": [[-1.76, 0.4, 0.31], [0.34, -1.19, -0.16], [0.25, -0.16, -2.45]]}, {"site": "S4", "mean": -1.79, "tensor": [[-2.29, 0.49, 0.3], [0.5, -1.96, -0.15], [0.25, -0.11, -1.12]]}, {"site": "S5", "mean": -1.83, "tensor": [[-1.51, -0.09, -0.11], [-0.04, -1.67, -0.2], [-0.15, -0.07, -2.3]]}, {"site": "S6", "mean": -1.83, "tensor": [[-2.18, 0.63, -0.35], [0.51, -1.77, -0.03], [-0.3, -0.16, -1.56]]}], "infrared_active_frequencies_cm-1": [33, 34, 36, 40, 45, 48, 49, 51, 53, 54, 57, 59, 60, 67, 71, 74, 76, 81, 90, 94, 98, 105, 109, 114, 114, 123, 141, 146, 148, 160, 163, 175, 182, 190, 196, 206, 209, 215, 218, 261, 262, 273, 275, 280, 285, 288, 292, 296, 298, 302, 303, 310, 311, 313, 314, 379, 389, 391, 393, 400, 417, 418, 429], "permittivity_that_each_adds": [0.05, 0.13, 0.06, 0.03, 0.02, 0.02, 0.01, 0.12, 0.0, 0.05, 0.0, 0.06, 0.01, 0.22, 0.11, 0.01, 0.04, 0.01, 0.0, 0.24, 0.0, 0.38, 0.14, 0.16, 0.08, 0.06, 0.05, 0.02, 0.01, 0.04, 0.0, 0.04, 0.01, 0.23, 0.06, 0.13, 0.0, 0.01, 0.16, 0.13, 0.13, 0.18, 0.03, 0.14, 0.01, 0.04, 0.01, 0.04, 0.07, 0.03, 0.01, 0.12, 0.01, 0.02, 0.02, 0.03, 0.06, 0.07, 0.02, 0.11, 0.03, 0.05, 0.0], "other_optical_frequencies_cm-1": [], "highest_polar_longitudinal_frequency_cm-1": 429}, "ground_state": {"method": "r²SCAN", "program": "dft", "energy_above_hull_meV_per_atom": 0, "magnetic_order": "none"}, "notes_on_the_results": {"notes": ["The k-mesh may be coarse for the vibrations. It wasn't refined further, since a small error in their forces would change the static permittivity by under 4%.", "The least direct gap is only 1.38 eV in r²SCAN, whose gaps are usually too narrow, so the electronic permittivity and the figures that grow with it may be too large. In our tests r²SCAN's ε∞ was 7% above measurement in GaAs, but 29% in Cu₂O, whose band edge has d states.", "Of the 4.16 that the ions add to the mean permittivity, 0.38 comes from the vibration at 105 cm⁻¹ (kinetic energy 45% S, 21% Ge, 20% In and 15% Ag). The lowest vibration that adds 0.1 or more is at 34 cm⁻¹ (83% Ag), and adds 0.13. The polar vibrations' mean frequency, weighted by what each adds and taken over inverse squares, is 90 cm⁻¹. That leaves out those under 34 cm⁻¹, which together add only 0.05.", "The lowest optical vibration's kinetic energy is 78% Ag and 11% S, and the highest one's 72% S and 28% Ge.", "The remaining notes are on the crystal's structure and ground state.", "Learned potentials relaxed some other structures of this formula and put them higher, and DFT didn't calculate them, so one may still be lower."]}, "run_times": {"this_property": ["r²SCAN DFPT Γ-point phonons, permittivity and Born charges with their ground state (22 atoms, 63 k-points, further k-points of its own for the field's response): 5.3 min on 16 vCPUs (AMD EPYC)."]}}